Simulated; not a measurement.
{"material": "amorphous SiO₂/largely crystalline HfO₂ with an oxide layer of 50% Dy and 50% La, at 3.6×10¹⁴ cations/cm²", "family": "thinner and thicker dipole layers between amorphous silica and largely crystalline hafnia", "design": {"dopant": "La", "codopant": "Dy", "share": 50, "cations": 4}, "added_cations_1e14_per_cm2": {"Dy": 1.81, "La": 1.81}, "method": "Learned potentials made this structure. NEP89 quenched the two films, and PET-MAD relaxed them, and then, with every mass set to 25 u, melted the middle of the stack at 5000 K, held it at 3200 K for 4.5 ps, cooled it to 1400 K in 9 ps and then to 100 K, and relaxed it. r²SCAN in our DFT code at 500 eV (PAW, Γ point, dipole correction) then relaxed it for up to 12 steps, towards 0.12 eV/Å. Atoms tagged 0 stayed where the potentials put them, and those tagged 2 moved as one body. The undoped stacks' and crystalline oxides' values were calculated beforehand in our DFT code, with the same PAW files. A threshold shift is the vacuum step of a blank, which is the same stack with a layer of HfO₂, less this stack's. The learned potential is poor for open 4f shells, so it melted Y in place of Dy, and only the DFT relaxation tells the two apart. There Dy is trivalent, with its 4f electrons held in the core, so their levels are left out of the gap. The blank's layer has as many cations as this one. What HSE06 adds to the blank is taken from a blank with eight. No cell was tested for whether bonds still join the silica to the hafnia.", "check_against_measurements": "At this dose the method failed its check. With La, Al and Y, mean shifts from the blank were 0.165 V off, where predicting no shift gives 0.166, though the three came out in the measured order. From the stack with no layer, which wasn't the check's zero, they were 0.05 V off. The measured values were interpolated or scaled from other doses, and the other elements and quantities are unchecked at this one. Measured with Dy alone, in other stacks: about −0.25 V from a 1 nm cap, of which an unknown share reached the interface (Van Elshocht et al., Journal of Vacuum Science and Technology B 27, 209, 2009). Measured with La alone, in other stacks: −55 mV for each 10¹⁴/cm² (Suarez-Segovia et al., IEEE Electron Device Letters), and −0.35 V from a cap of unknown dose (Sato et al., VLSI Symposium 2008).", "limits": "There is no silicon channel, gate metal or fixed charge, and the layer was put at the interface by hand. The potentials have no explicit long-range electrostatics. PET-MAD's energies favour large dipoles more than r²SCAN's do, so it probably exaggerates differences between layers. The slab's free faces can set its gap. The melt's height is fixed by an assumed volume for each oxide, which the added thickness mostly repeats.", "note": "This is one small glass. Its step scatters from glass to glass by 0.6 to 1.2 V, depending on the layer, so only the mean of many is a prediction. A state's shares are as our DFT code divides it among the atoms, and another division would give other shares.", "caution": "Some of these results are doubtful; see the notes after them.", "zero_of_the_shifts": "The blank only adds HfO₂ to HfO₂, which should shift nothing, yet its vacuum step lies 0.21 ± 0.05 V from that of the stack with no layer, for an unknown cause. So the zero of these shifts is unsure by about that much, and those from the blank were mostly more negative than the measured ones.", "threshold_shift_of_all_cells_V": {"mean": -0.312, "standard_error": 0.072, "cells": 128, "mean_from_the_stack_with_no_layer": -0.099}, "r2SCAN": {"vacuum_step_hafnia_less_silica_eV": -1.984, "slab_gap_eV": 4.03, "highest_filled_state_shares": {"Si": 0.02, "O": 0.94, "Hf": 0.04, "La": 0.0, "Dy": 0.0}, "lowest_empty_state_shares": {"Si": 0.0, "O": 0.39, "Hf": 0.61, "La": 0.0, "Dy": 0.0}, "threshold_shift_V": 0.012, "largest_force_left_eV_per_angstrom": 0.034, "dopants": {"Dy": {"effective_coordination_number": 5.55, "oxygen_bond_angstrom": 2.293, "share_of_its_oxygens_on_Si": 0.45, "share_of_its_oxygens_on_Hf": 0.73}, "La": {"effective_coordination_number": 3.78, "oxygen_bond_angstrom": 2.327, "share_of_its_oxygens_on_Si": 0.78, "share_of_its_oxygens_on_Hf": 0.22}}, "Si_O_Si_bridges": 38, "oxygens_on_one_Si": 20, "O_O_bonds": 0}, "structure_from_the_learned_potentials": {"cell_angstrom": [10.5, 10.5, 28.0], "elements": "Si O O O O O Si Si Si O O Si O O O O Si O Si O O Si Si O O O Si O O Si O O Si Si O Si O Si O O Si Si Si O O O O O Si O O O O O O O O O Si O O O Si O Si O Si O O O Si O Hf Hf Hf O O O O O O O O O O O O Hf Hf Hf O O Hf Hf Hf O Hf Hf O Hf Hf O O O O O Hf O O O Hf Hf O Hf O O O Hf O Hf O O O O O O O O Hf O O O O O O Hf Hf Hf O Hf O O O O La O Dy O O O O Dy O La", "tags": "1110001011101001010110000001010001111000110010010101001010110110100101012222112221122111111211222121212111221111211122122111122222122121222111221111111111", "positions_angstrom": [[9.603, 0.937, 17.152], [9.028, 5.468, 9.995], [3.619, 0.918, 12.707], [1.648, 9.165, 5.73], [3.771, 7.743, 5.352], [7.476, 1.032, 5.993], [1.61, 4.149, 11.108], [8.667, 5.42, 8.406], [5.747, 5.6, 18.019], [8.944, 1.562, 12.054], [7.122, 1.704, 10.13], [5.131, 8.196, 6.139], [8.936, 9.057, 14.642], [7.151, 5.95, 8.286], [3.136, 3.356, 7.295], [6.316, 0.891, 12.426], [9.757, 3.975, 6.383], [2.386, 9.725, 18.646], [4.71, 3.02, 7.267], [0.741, 2.774, 11.136], [1.982, 4.285, 9.507], [0.182, 9.459, 6.346], [2.316, 7.725, 6.048], [6.136, 0.165, 8.015], [9.752, 8.157, 6.008], [8.655, 4.036, 7.572], [6.038, 0.501, 6.455], [0.959, 0.693, 12.758], [9.465, 2.635, 5.578], [9.889, 6.304, 11.118], [4.958, 1.707, 6.329], [1.26, 6.576, 5.629], [10.224, 6.617, 6.193], [2.328, 0.566, 13.706], [4.806, 9.154, 12.104], [5.813, 1.296, 9.264], [5.806, 4.34, 19.092], [5.891, 5.716, 7.297], [1.317, 1.88, 8.597], [0.708, 3.971, 7.101], [4.907, 0.289, 11.911], [4.436, 7.615, 11.517], [0.189, 0.71, 8.755], [9.818, 6.382, 7.765], [7.085, 3.46, 12.271], [0.458, 9.828, 7.922], [9.933, 0.17, 5.63], [4.758, 0.569, 10.301], [9.016, 1.282, 6.346], [0.665, 5.394, 11.545], [6.062, 6.858, 6.123], [0.165, 0.23, 10.259], [9.345, 1.273, 7.967], [4.539, 5.926, 8.189], [3.672, 7.814, 10.012], [2.402, 7.455, 7.658], [3.106, 7.246, 12.378], [9.585, 5.311, 5.455], [10.478, 1.998, 12.341], [9.04, 6.535, 12.482], [4.741, 8.423, 7.71], [0.06, 3.068, 13.545], [7.851, 9.245, 15.773], [5.104, 2.772, 8.811], [7.39, 1.978, 11.747], [5.697, 9.625, 5.632], [1.774, 3.389, 8.166], [0.008, 7.746, 10.73], [5.662, 4.224, 6.697], [9.685, 1.942, 15.906], [3.788, 7.325, 8.465], [5.693, 6.668, 11.57], [4.128, 4.251, 22.208], [7.628, 9.504, 22.227], [5.877, 1.587, 21.112], [7.628, 0.472, 20.834], [3.641, 7.546, 16.711], [4.85, 6.299, 14.268], [5.879, 8.209, 22.596], [4.129, 2.998, 20.624], [7.631, 8.253, 20.641], [7.159, 5.274, 17.284], [2.487, 9.508, 14.03], [5.875, 5.398, 22.641], [5.874, 0.153, 22.648], [6.987, 2.359, 16.789], [5.973, 1.76, 19.013], [2.243, 6.002, 16.86], [4.033, 8.548, 18.41], [2.439, 0.792, 17.279], [5.726, 7.019, 18.831], [4.128, 0.471, 20.826], [9.156, 6.025, 17.164], [0.517, 3.544, 18.59], [4.127, 9.505, 22.223], [0.627, 0.472, 20.827], [0.627, 4.253, 22.214], [7.487, 3.26, 18.433], [4.13, 8.251, 20.64], [3.098, 5.588, 13.698], [7.626, 4.251, 22.212], [8.888, 5.968, 15.172], [2.377, 0.155, 22.644], [4.347, 5.16, 17.324], [9.253, 7.156, 18.968], [2.253, 4.547, 18.537], [2.379, 6.841, 21.121], [9.374, 2.959, 22.587], [0.343, 4.773, 16.743], [9.376, 1.857, 18.57], [3.958, 3.392, 18.57], [0.609, 8.647, 18.543], [9.38, 8.212, 22.597], [7.835, 8.802, 18.69], [1.256, 2.432, 17.164], [2.353, 7.187, 18.905], [7.628, 5.727, 20.828], [9.377, 1.59, 21.116], [9.204, 4.443, 18.594], [9.379, 6.842, 21.122], [2.379, 5.4, 22.642], [4.164, 2.06, 17.088], [9.47, 9.709, 19.1], [0.44, 7.342, 16.958], [2.52, 1.869, 19.07], [2.379, 2.96, 22.579], [0.623, 2.999, 20.63], [9.379, 0.154, 22.648], [2.378, 1.588, 21.11], [7.627, 2.999, 20.627], [4.042, 10.07, 16.725], [9.377, 5.4, 22.642], [0.629, 5.724, 20.828], [2.146, 1.474, 15.031], [0.628, 8.25, 20.64], [5.807, 0.781, 17.185], [0.628, 9.506, 22.223], [5.878, 6.842, 21.12], [5.876, 2.957, 22.581], [0.806, 3.164, 15.354], [2.504, 4.421, 15.329], [1.843, 6.75, 14.77], [4.129, 5.724, 20.823], [2.378, 8.212, 22.594], [6.993, 5.53, 13.156], [0.433, 10.43, 17.177], [10.204, 7.334, 14.329], [2.832, 4.26, 12.16], [5.934, 9.616, 18.462], [8.21, 10.452, 16.948], [6.305, 9.641, 15.472], [4.264, 8.531, 14.894], [7.942, 7.953, 16.83], [1.541, 9.202, 11.053]]}, "structure_after_r2SCAN": {"cell_angstrom": [10.5, 10.5, 28.0], "elements": "Si O O O O O Si Si Si O O Si O O O O Si O Si O O Si Si O O O Si O O Si O O Si Si O Si O Si O O Si Si Si O O O O O Si O O O O O O O O O Si O O O Si O Si O Si O O O Si O Hf Hf Hf O O O O O O O O O O O O Hf Hf Hf O O Hf Hf Hf O Hf Hf O Hf Hf O O O O O Hf O O O Hf Hf O Hf O O O Hf O Hf O O O O O O O O Hf O O O O O O Hf Hf Hf O Hf O O O O La O Dy O O O O Dy O La", "tags": "1110001011101001010110000001010001111000110010010101001010110110100101012222112221122111111211222121212111221111211122122111122222122121222111221111111111", "positions_angstrom": [[8.979, 0.443, 16.882], [9.048, 5.325, 9.972], [3.472, 0.749, 12.792], [1.648, 9.165, 5.73], [3.771, 7.743, 5.352], [7.476, 1.032, 5.993], [1.402, 3.989, 11.033], [8.667, 5.42, 8.406], [5.132, 5.03, 17.818], [8.754, 1.24, 11.993], [7.006, 1.573, 10.152], [5.131, 8.196, 6.139], [8.344, 8.578, 14.489], [7.151, 5.95, 8.286], [3.136, 3.356, 7.295], [6.144, 0.664, 12.433], [9.757, 3.975, 6.383], [1.729, 9.146, 18.435], [4.71, 3.02, 7.267], [0.35, 2.759, 10.93], [1.892, 4.286, 9.504], [0.182, 9.459, 6.346], [2.316, 7.725, 6.048], [6.136, 0.165, 8.015], [9.752, 8.157, 6.008], [8.655, 4.036, 7.572], [6.038, 0.501, 6.455], [0.842, 0.638, 12.521], [9.465, 2.635, 5.578], [9.759, 6.122, 11.196], [4.958, 1.707, 6.329], [1.26, 6.576, 5.629], [10.224, 6.617, 6.193], [2.064, 0.348, 13.567], [4.535, 9.027, 12.04], [5.711, 1.248, 9.268], [5.193, 3.762, 18.884], [5.891, 5.716, 7.297], [1.317, 1.88, 8.597], [0.708, 3.971, 7.101], [4.718, 0.148, 11.895], [4.296, 7.46, 11.527], [0.189, 0.71, 8.755], [9.818, 6.382, 7.765], [6.936, 3.199, 12.322], [0.458, 9.828, 7.922], [9.933, 0.17, 5.63], [4.608, 0.538, 10.294], [9.016, 1.282, 6.346], [0.628, 5.304, 11.626], [6.062, 6.858, 6.123], [0.094, 0.194, 10.238], [9.345, 1.273, 7.967], [4.539, 5.926, 8.189], [3.565, 7.686, 10.025], [2.402, 7.455, 7.658], [3.011, 7.008, 12.422], [9.585, 5.311, 5.455], [10.249, 1.816, 12.11], [8.83, 6.165, 12.502], [4.741, 8.423, 7.71], [-0.242, 2.848, 13.362], [7.229, 8.74, 15.587], [5.104, 2.772, 8.811], [7.224, 1.734, 11.769], [5.697, 9.625, 5.632], [1.774, 3.389, 8.166], [-0.233, 7.62, 10.906], [5.662, 4.224, 6.697], [9.106, 1.466, 15.65], [3.788, 7.325, 8.465], [5.584, 6.573, 11.624], [3.48, 3.621, 21.996], [6.98, 8.874, 22.014], [5.23, 0.957, 20.9], [6.98, -0.158, 20.622], [3.16, 6.987, 16.605], [4.41, 5.744, 14.251], [5.231, 7.58, 22.384], [3.481, 2.368, 20.411], [6.983, 7.623, 20.429], [6.53, 4.734, 17.055], [2.048, 9.245, 13.683], [5.228, 4.769, 22.429], [5.226, -0.477, 22.436], [6.333, 1.817, 16.558], [5.35, 1.171, 18.794], [1.721, 5.503, 16.749], [3.43, 8.028, 18.241], [1.792, 0.247, 17.088], [5.111, 6.431, 18.66], [3.48, -0.159, 20.614], [8.525, 5.49, 16.989], [-0.129, 3.024, 18.422], [3.479, 8.876, 22.011], [-0.021, -0.158, 20.615], [-0.02, 3.623, 22.002], [6.858, 2.665, 18.214], [3.482, 7.621, 20.428], [2.681, 5.177, 13.588], [6.978, 3.621, 22.0], [8.401, 5.536, 15.014], [1.73, -0.474, 22.432], [3.717, 4.586, 17.158], [8.63, 6.608, 18.762], [1.648, 3.965, 18.401], [1.731, 6.211, 20.909], [8.726, 2.329, 22.375], [-0.239, 4.29, 16.629], [8.722, 1.313, 18.322], [3.337, 2.811, 18.384], [-0.046, 8.107, 18.344], [8.733, 7.582, 22.385], [7.191, 8.261, 18.51], [0.609, 1.897, 17.026], [1.691, 6.6, 18.692], [6.98, 5.097, 20.616], [8.729, 0.96, 20.904], [8.543, 3.893, 18.407], [8.731, 6.212, 20.91], [1.732, 4.77, 22.429], [3.535, 1.514, 16.891], [8.828, 9.158, 18.928], [-0.198, 6.875, 16.712], [1.923, 1.257, 18.877], [1.731, 2.33, 22.367], [-0.025, 2.369, 20.418], [8.731, -0.475, 22.436], [1.73, 0.958, 20.898], [6.979, 2.37, 20.414], [3.384, 9.527, 16.52], [8.73, 4.77, 22.43], [-0.019, 5.094, 20.615], [1.669, 1.077, 14.949], [-0.02, 7.62, 20.428], [5.16, 0.23, 16.938], [-0.02, 8.876, 22.01], [5.23, 6.212, 20.908], [5.228, 2.328, 22.369], [0.268, 2.733, 15.224], [1.917, 4.033, 15.171], [1.537, 6.491, 14.66], [3.481, 5.094, 20.611], [1.73, 7.582, 22.382], [6.698, 5.225, 13.206], [-0.216, 9.902, 16.95], [9.809, 6.999, 14.344], [2.617, 3.834, 12.074], [5.293, 9.065, 18.26], [7.591, 9.948, 16.742], [5.677, 9.118, 15.291], [3.602, 7.985, 14.694], [7.304, 7.443, 16.643], [1.362, 9.025, 11.062]]}, "notes_on_the_results": {"known_limit": "Where our DFT code holds a lanthanide's 4f shell in the core, it uses pslibrary's PAW files with an added f projector. That projector was set by agreement with VASP, so a repeat in VASP isn't wholly independent. "}, "run_times": ["melt and quench of 2 cells with the learned potential PET-MAD, 64 runs (154 atoms): 1,974 to 5,751 s each on 4 vCPUs (AMD EPYC, Intel Xeon).", "r²SCAN relaxation in our DFT code, 128 runs (154 atoms): 101 to 719 s each on 16 vCPUs (AMD EPYC, Intel Xeon).", "HSE06 single point in our DFT code, 4 runs (154 atoms): 476 to 935 s each on 16 vCPUs (AMD EPYC, Intel Xeon)."]}